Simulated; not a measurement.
{"formula": "InV3O9", "space_group": "C2/c", "property": "Raman spectrum", "method": {"name": "harmonic modes at Γ, from force constants, Born charges and Raman tensors by perturbation theory in r²SCAN, with Placzek's formula for a powder's areas at 532 nm and 300 K, off resonance", "program": "The DFT code, with our own scripts for the modes, their symmetries and their areas", "known_error": "In our tests on 40 insulators, half of 110 measured Raman lines were met within 1.4%, and nine in ten within 7%; the line of largest area was the one that is measured strongest in 8 of 10 crystals (whose spectra we took from memory), and no efficiency was set against a measured one."}, "notes": ["Strongest means of largest area. Widths aren't calculated, and a narrow line may stand taller.", "Only a few kinds of bond are examined in naming a mode's motion, so it may also stretch others.", "Wavevectors q are in the reciprocal axes of the conventional cell.", "The remaining notes are on the crystal's structure and ground state.", "In our tests on thirteen oxides of pentavalent V, the gap in r²SCAN was from 13% narrower than the measured one to 30% wider, and more often wider."], "caution": "Some of these results are doubtful; see the notes after them.", "values": {"lines_allowed_by_symmetry": 33, "strongest_line_cm-1": 1007, "strongest_line_percent_of_area": 30, "strongest_line_efficiency_1e-9_per_cm_per_sr": 330, "total_efficiency_1e-9_per_cm_per_sr": 1100, "lines": [{"frequency_cm-1": 63, "symmetry": "Bg", "area_percent_of_strongest": 6, "kinetic_energy_and_motion": "O 60%, V 40%"}, {"frequency_cm-1": 103, "symmetry": "Bg", "area_percent_of_strongest": 4, "kinetic_energy_and_motion": "O 93%"}, {"frequency_cm-1": 124, "symmetry": "Ag", "area_percent_of_strongest": 2, "kinetic_energy_and_motion": "O 60%, V 40%"}, {"frequency_cm-1": 143, "symmetry": "Bg", "area_percent_of_strongest": 3, "kinetic_energy_and_motion": "O 69%, V 31%"}, {"frequency_cm-1": 149, "symmetry": "Ag", "area_percent_of_strongest": 7, "kinetic_energy_and_motion": "O 86%"}, {"frequency_cm-1": 157, "symmetry": "Bg", "area_percent_of_strongest": 2, "kinetic_energy_and_motion": "O 70%, V 30%"}, {"frequency_cm-1": 172, "symmetry": "Ag", "area_percent_of_strongest": 12, "kinetic_energy_and_motion": "O 59%, V 41%"}, {"frequency_cm-1": 179, "symmetry": "Bg", "area_percent_of_strongest": 3, "kinetic_energy_and_motion": "O 70%, V 30%"}, {"frequency_cm-1": 215, "symmetry": "Ag", "area_percent_of_strongest": 8, "kinetic_energy_and_motion": "O 84%, V 16%"}, {"frequency_cm-1": 229, "symmetry": "Bg", "area_percent_of_strongest": 7, "kinetic_energy_and_motion": "O 95%"}, {"frequency_cm-1": 240, "symmetry": "Ag", "area_percent_of_strongest": 11, "kinetic_energy_and_motion": "O 89%"}, {"frequency_cm-1": 259, "symmetry": "Bg", "area_percent_of_strongest": "<1", "kinetic_energy_and_motion": "O 79%, V 21%"}, {"frequency_cm-1": 264, "symmetry": "Ag", "area_percent_of_strongest": 6, "kinetic_energy_and_motion": "O 84%, V 16%"}, {"frequency_cm-1": 276, "symmetry": "Ag", "area_percent_of_strongest": 31, "kinetic_energy_and_motion": "O 84%, V 16%"}, {"frequency_cm-1": 285, "symmetry": "Bg", "area_percent_of_strongest": 4, "kinetic_energy_and_motion": "O 62%, V 38%"}, {"frequency_cm-1": 296, "symmetry": "Bg", "area_percent_of_strongest": "<1", "kinetic_energy_and_motion": "O 86%"}, {"frequency_cm-1": 317, "symmetry": "Bg", "area_percent_of_strongest": 8, "kinetic_energy_and_motion": "O 75%, V 25%"}, {"frequency_cm-1": 325, "symmetry": "Ag", "area_percent_of_strongest": 25, "kinetic_energy_and_motion": "O 98%"}, {"frequency_cm-1": 351, "symmetry": "Ag", "area_percent_of_strongest": 14, "kinetic_energy_and_motion": "O 83%, V 17%"}, {"frequency_cm-1": 369, "symmetry": "Ag", "area_percent_of_strongest": 8, "kinetic_energy_and_motion": "O 90%"}, {"frequency_cm-1": 406, "symmetry": "Bg", "area_percent_of_strongest": "<1", "kinetic_energy_and_motion": "O 79%, V 21%"}, {"frequency_cm-1": 471, "symmetry": "Ag", "area_percent_of_strongest": 5, "kinetic_energy_and_motion": "V 55%, O 45%"}, {"frequency_cm-1": 475, "symmetry": "Bg", "area_percent_of_strongest": 3, "kinetic_energy_and_motion": "V 63%, O 37%"}, {"frequency_cm-1": 518, "symmetry": "Ag", "area_percent_of_strongest": 1, "kinetic_energy_and_motion": "V 75%, O 25%"}, {"frequency_cm-1": 571, "symmetry": "Bg", "area_percent_of_strongest": 1, "kinetic_energy_and_motion": "V 74%, O 26%"}, {"frequency_cm-1": 759, "symmetry": "Bg", "area_percent_of_strongest": 6, "kinetic_energy_and_motion": "O 75%, V 25%; stretches V–O"}, {"frequency_cm-1": 807, "symmetry": "Ag", "area_percent_of_strongest": 3, "kinetic_energy_and_motion": "O 70%, V 30%; stretches V–O"}, {"frequency_cm-1": 871, "symmetry": "Bg", "area_percent_of_strongest": 26, "kinetic_energy_and_motion": "O 65%, V 35%; stretches V–O"}, {"frequency_cm-1": 873, "symmetry": "Ag", "area_percent_of_strongest": 18, "kinetic_energy_and_motion": "O 64%, V 36%; stretches V–O"}, {"frequency_cm-1": 976, "symmetry": "Bg", "area_percent_of_strongest": "<1", "kinetic_energy_and_motion": "O 85%; stretches V–O"}, {"frequency_cm-1": 982, "symmetry": "Ag", "area_percent_of_strongest": 3, "kinetic_energy_and_motion": "O 96%; stretches V–O"}, {"frequency_cm-1": 1007, "symmetry": "Ag", "area_percent_of_strongest": 100, "kinetic_energy_and_motion": "O 84%, V 16%; stretches V–O"}, {"frequency_cm-1": 1034, "symmetry": "Bg", "area_percent_of_strongest": "<1", "kinetic_energy_and_motion": "O 74%, V 26%; stretches V–O"}], "optical_modes_by_where_symmetry_allows_them": {"Raman": "16Ag + 17Bg", "infrared": "21Au + 21Bu"}, "mean_electronic_permittivity": 3.55}, "structure": {"cell": {"a": 14.443, "b": 7.193, "c": 10.341, "beta": 125.92}, "sites": [["In", "4c", 0.25, 0.25, 0], ["V", "4e", 0, 0.4651, 0.25], ["V", "8f", 0.1159, 0.1016, 0.1773], ["O", "4a", 0, 0, 0], ["O", "8f", 0.0692, 0.3217, 0.193], ["O", "8f", 0.0967, 0.4039, 0.9025], ["O", "8f", 0.1534, 0.0296, 0.8324], ["O", "8f", 0.2252, 0.1266, 0.1666]], "relaxed_in": "r²SCAN", "starting_structure": "a calculated one from the Alexandria database"}, "ground_state": {"method": "r²SCAN", "program": "dft", "energy_above_hull_meV_per_atom": 2, "magnetic_order": "none"}, "notes_on_the_results": {"notes": ["In the vibration at 1007 cm⁻¹, with the largest move of an atom taken as 0.1 Å, the first-order changes of length include −0.04 to +0.12 Å for V–O (1.65 to 1.77 Å long, and changing most at 1.66) and −0.09 to −0.06 Å for In–O (2.13 to 2.15 Å long, and changing most at 2.13).", "For the three strongest lines, the sites with at least 15% of the kinetic energy are: O3 (36%), O4 (26%) and O5 (20%) in the Ag line at 1007 cm⁻¹; O5 (53%) in the Ag line at 276 cm⁻¹; O3 (41%) and V1 (23%) in the Bg line at 871 cm⁻¹. An element's sites are numbered in the structure's order.", "Its harmonic spectrum, by frozen waves, leaves it unsettled whether any mode is imaginary. The lowest came out at 6i cm⁻¹ at q = (0, 2/3, 0)."]}, "run_times": {"this_property": ["r²SCAN DFPT Γ-point phonons, permittivity and Born charges with their ground state (26 atoms, 24 k-points, further k-points of its own for the field's response): 70 s on 16 vCPUs (AMD EPYC).", "r²SCAN DFPT Raman tensors and χ⁽²⁾ with their ground state (26 atoms, 18 k-points, further k-points of its own for the field's response): 80 s on 16 vCPUs (AMD EPYC).", "Together these used 40 vCPU-minutes."]}}